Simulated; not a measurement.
{"formula": "BaTiGeO5", "space_group": "C2/c", "property": "electric field gradients and quadrupole couplings", "method": {"name": "r²SCAN", "program": "dft", "known_error": "In our tests on 74 crystals, 83 quadrupole couplings of various elements lay typically 10% from the measured ones, and within 25% four times in five, though small ones can be far off."}, "notes": ["The gradients are for atoms at rest. Vzz is the tensor's principal value of largest size. A coupling is the size of eQVzz/h, for the isotope's tabulated quadrupole moment Q (Stone, IAEA, INDC(NDS)-0833, 2021). A site's number counts its element's sites in the structure's order.", "The remaining notes are on the crystal's structure and ground state.", "In a wide-gap oxide of Ti, V, Nb, Ta, Mo or W, the gap in r²SCAN is typically 0 to 15% below the measured edge of absorption, by our tests."], "values": {"sites": {"Ba": {"Vzz_1e21_V_per_m2": 16.2, "asymmetry": 0.08, "isotope": "137Ba", "quadrupole_coupling_size_MHz": 92.5, "highest_NQR_line_MHz": 46.3}, "Ti": {"Vzz_1e21_V_per_m2": -9.77, "asymmetry": 0.58, "Vzz_axis": "towards a neighbouring O", "isotope": "49Ti", "quadrupole_coupling_size_MHz": 58.4, "highest_NQR_line_MHz": 12.1}, "Ge": {"Vzz_1e21_V_per_m2": -1.44, "asymmetry": 0.23, "isotope": "73Ge", "quadrupole_coupling_size_MHz": 6.82, "highest_NQR_line_MHz": 1.13}, "O1": {"Vzz_1e21_V_per_m2": -0.66, "asymmetry": 0.71, "isotope": "17O", "quadrupole_coupling_size_MHz": 0.408, "highest_NQR_line_MHz": 0.113}, "O2": {"Vzz_1e21_V_per_m2": 9.51, "asymmetry": 0.16, "isotope": "17O", "quadrupole_coupling_size_MHz": 5.89, "highest_NQR_line_MHz": 1.76}, "O3": {"Vzz_1e21_V_per_m2": 10.4, "asymmetry": 0.1, "isotope": "17O", "quadrupole_coupling_size_MHz": 6.42, "highest_NQR_line_MHz": 1.92}}}, "structure": {"cell": {"a": 6.971, "b": 9.321, "c": 7.29, "beta": 113.1}, "sites": [["Ba", "4e", 0, 0.3322, 0.25], ["Ti", "4a", 0, 0, 0], ["Ge", "4e", 0, 0.6919, 0.25], ["O", "4e", 0, 0.0511, 0.25], ["O", "8f", 0.0903, 0.1993, 0.6025], ["O", "8f", 0.1985, 0.4225, 0.9094]], "relaxed_in": "r²SCAN", "starting_structure": "a calculated one from the Alexandria database"}, "ground_state": {"method": "r²SCAN", "program": "dft", "energy_above_hull_meV_per_atom": 33, "magnetic_order": "none"}, "run_times": {"this_property": ["r²SCAN single point with electric field gradients (16 atoms, 175 k-points): 10 s on 16 vCPUs (AMD EPYC)."]}}